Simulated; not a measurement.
{"formula": "Mn2N", "space_group": "Cmcm", "property": "plasma frequency and Fermi velocity", "method": {"name": "r²SCAN", "program": "The DFT code and BoltzTraP2 26.3.1", "known_error": "In our tests on 28 metals, its plasma frequencies missed the measured ones by 13% in the median and were mostly too high, most of all in the magnets Fe and FeSn, at 1.7 and 2.6 times the measured."}, "notes": ["BoltzTraP2 interpolated the bands from 644 irreducible k-points. The sums over the Fermi surface are at 300 K, without spin–orbit coupling. The plasma frequency is Drude's, unscreened. All electrons are taken to have one mean free path λ, which isn't calculated. Correlations that make electrons heavier are left out.", "These are the figures of the magnetic order that is given, and can change much with that order.", "The remaining notes are on the crystal's structure and ground state.", "r²SCAN can give a metal moments that are too large, or that the real one lacks, and can choose the wrong order.", "r²SCAN's large moments on Mn made several metals' volumes over 5% too large in our tests."], "caution": "Some of these results are doubtful; see the notes after them.", "values": {"plasma_frequency_eV": 0.8, "rms_fermi_velocity_1e5_m_per_s": 1.58, "resistivity_times_mean_free_path_1e-16_ohm_m2": 143, "lowest_plasma_frequency_eV": 0.76, "highest_plasma_frequency_eV": 0.82, "resistivity_times_mean_free_path_along_best_axis_1e-16_ohm_m2": 137, "resistivity_times_mean_free_path_along_worst_axis_1e-16_ohm_m2": 146}, "structure": {"cell": {"a": 2.973, "b": 4.792, "c": 9.333}, "sites": [["Mn", "8f", 0, 0.1882, 0.1165], ["N", "4c", 0, 0.5188, 0.25]], "relaxed_in": "r²SCAN", "starting_structure": "a calculated one from the Alexandria database"}, "ground_state": {"method": "r²SCAN", "program": "dft", "energy_above_hull_meV_per_atom": 61, "magnetic_order": "antiferromagnetic"}, "notes_on_the_results": {"notes": ["The plasma frequency is 0.82 eV along c, 0.80 along a and 0.76 along b, with a root mean square of 0.80. On their own k-mesh, these sums have 0.11 states per eV and atom at the Fermi level.", "The resistivity times λ is 137 × 10⁻¹⁶ Ω m² along c, 146 along a and 146 along b, with a harmonic mean of 143.", "In this method it has few carriers, whose number rests on a slight overlap of the bands, so these figures are only rough.", "The remaining notes are on the crystal's structure and ground state.", "The crystal's relaxation began in space group P6_3/mmc with 6 atoms in the primitive cell, and didn't keep that symmetry.", "Another structure of this formula, one built by analogy in space group P4_2/mnm, lies 56 meV per atom below the crystal.", "Another structure of this formula, one from the Materials Project in space group Pbcn, lies 24 meV per atom below the crystal.", "The ground state's bands, in r²SCAN, touch or overlap only slightly, and that functional can close a real gap."]}, "run_times": {"this_property": ["r²SCAN single point with band energies, 4 runs (12 atoms, 672 k-points, spin-polarised): from 58 s to 2.7 min (both of those: bands at 320 k-points) on 4 vCPUs (Intel Xeon), summing to 7.6 min.", "r²SCAN single point with band energies (12 atoms, 672 k-points, bands at 644 k-points, spin-polarised): 78 s on 16 vCPUs (Intel Xeon).", "BoltzTraP2, band interpolation and Boltzmann transport, 3 runs (12 atoms, 8 bands): from 6 s (115 irreducible k-points) to 9 s (644 irreducible k-points) on 4 vCPUs (AMD EPYC), summing to 21 s.", "Together these used 53 vCPU-minutes."]}}